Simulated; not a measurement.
{"formula": "Cu3TaTe2S2", "space_group": "Cmm2", "property": "elastic stiffness", "method": {"name": "r²SCAN, from the stresses under strains of about 1% with the atoms relaxed, at 0 K", "program": "dft", "known_error": "In our tests of r²SCAN on semiconductors and insulators without moments, the bulk modulus was typically 6% from the measured one (167 crystals), and the shear modulus 4%, mostly too high (57)."}, "notes": ["The constants are the independent ones, in Voigt's notation, with x along a and y in the plane of a and b.", "The first three moduli are a polycrystal's, as Hill's means of Reuss's and Voigt's bounds, and they give the sound speeds and the Debye temperature. The hydrostatic bulk modulus is a single crystal's, in the limit of zero pressure. The minimum conductivity is Cahill's estimate of what vibrations alone would carry in the same solid fully disordered, at high temperature, and isn't the crystal's.", "An elastically stable crystal can still have unstable vibrations.", "The values leave out spin–orbit coupling.", "The remaining notes are on the crystal's structure and ground state.", "r²SCAN puts Cu's and Ag's filled d levels too high, so such a compound's gap is typically 0.6 to 1.1 eV too narrow, and can close."], "structure": {"cell": {"a": 7.975, "b": 8.298, "c": 5.691}, "sites": [["Cu", "2a", 0, 0, 0], ["Cu", "4c", 0.25, 0.25, 0.4702], ["Ta", "2a", 0, 0, 0.4893], ["Te", "4d", 0.2724, 0, 0.7524], ["S", "4e", 0, 0.2257, 0.2532]], "relaxed_in": "r²SCAN", "starting_structure": "a calculated one, made by putting other elements into a structure from the Materials Project or the Crystallography Open Database and relaxing it with the learned potential PET-OMat"}, "values": {"bulk_modulus_GPa": 39.3, "shear_modulus_GPa": 25.5, "young_modulus_GPa": 62.9, "poisson_ratio": 0.23, "elastically_stable": true, "elastic_constants_GPa": {"C11": 97.5, "C12": 21.7, "C13": 20.3, "C22": 68.8, "C23": 16.2, "C33": 75.6, "C44": 20.9, "C55": 19.3, "C66": 29.1}, "density_g_per_cm3": 6.09, "hydrostatic_bulk_modulus_GPa": 38.7, "bulk_modulus_bounds_GPa": [38.7, 39.8], "shear_modulus_bounds_GPa": [24.9, 26.1], "universal_anisotropy_index": 0.27, "bulk_over_shear_modulus": 1.54, "young_moduli_along_x_y_z_GPa": [87.4, 62.1, 69.2], "linear_compressibilities_along_x_y_z_per_TPa": [5.98, 10.4, 9.39], "longitudinal_sound_speed_km_per_s": 3.47, "transverse_sound_speed_km_per_s": 2.05, "mean_sound_speed_km_per_s": 2.27, "debye_temperature_K": 236, "minimum_lattice_thermal_conductivity_W_per_m_K": 0.51}, "ground_state": {"method": "r²SCAN", "program": "dft", "energy_above_hull_meV_per_atom": 5, "magnetic_order": "none"}, "run_times": {"this_property": ["r²SCAN relaxation in a fixed cell for the elastic constants, 6 runs (8 atoms, 96 k-points): from 13 s (4 steps) to 18 s (5 steps) on 16 vCPUs (AMD EPYC), summing to 96 s.", "r²SCAN relaxation in a fixed cell for the elastic constants (8 atoms, 96 k-points, 1 step): 19 s on 4 vCPUs (AMD EPYC).", "Together these used 27 vCPU-minutes."]}}